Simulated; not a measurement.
{"formula": "Co2CrV3(PO4)6", "space_group": "P1", "property": "effective masses", "method": {"name": "r²SCAN+U without spin–orbit coupling or phonons, as the bare bands' conductivity masses, averaged over each edge's carriers at 300 K", "program": "The DFT code and BoltzTraP2 26.3.1"}, "notes": ["A carrier's mass is the harmonic mean over directions.", "The distance to the next band is the least at one k-point, among the states within 0.1 eV of the edge.", "A density-of-states mass is that of one band with both spins which would hold as many carriers.", "The moments are held in their order, which a real crystal may have lost at 300 K. Another order, even of nearly the same energy, can halve or double a heavy mass.", "Values are capped at 50 mₑ. A heavier mass is only rough, and the interpolation's noise can make it far too light.", "These masses can depend strongly on the U, and with the same U two codes differed by a quarter in one of our tests. Real carriers in such a crystal may hop as small polarons, which are left out.", "Coordinates of k are in the reciprocal axes of the conventional cell.", "The remaining notes are on the crystal's structure and ground state.", "In our tests on oxides, the gap in r²SCAN with a U missed measured ones by 0.5 eV on average, and was about as often too wide as too narrow.", "r²SCAN+U can choose the wrong magnetic order, or give one to a crystal that really has none.", "With a U, an order of the d orbitals can distort a crystal far more than it really does."], "caution": "Some of these results are doubtful; see the notes after them.", "values": {"electron_mass_mₑ": 22, "electron_masses_by_direction_mₑ": {"at 11° from c": 15, "at 10° from the normal to the bc plane": 25, "at 14° from the normal to the ac plane": 35}, "electron_density_of_states_mass_mₑ": 8.0, "effective_density_of_conduction_states_at_300_K_per_cm3": 5.7e+20, "conduction_bottom_at": "zone-boundary point k = (0.5, 0, 0.5)", "distance_to_the_next_conduction_band_of_its_spin_eV": 0.03, "distance_to_the_conduction_bottom_of_the_other_spin_eV": 0.99, "hole_mass_mₑ": 11, "hole_masses_by_direction_mₑ": {"at 11° from c": 4.6, "at 17° from the normal to the bc plane": 22, "at 6° from the normal to the ac plane": "over 50"}, "hole_density_of_states_mass_mₑ": 7.6, "effective_density_of_valence_states_at_300_K_per_cm3": 5.3e+20, "valence_top_at": "zone-boundary point k = (0.5, 0.5, 0.5)", "distance_to_the_next_valence_band_of_its_spin_eV": 0.16, "distance_to_the_valence_top_of_the_other_spin_eV": 1.73}, "structure": {"cell": {"a": 8.381, "b": 8.392, "c": 8.415, "alpha": 60.81, "beta": 60.95, "gamma": 60.89}, "sites": [["Co", "1a", 0, 0, 0], ["Co", "1a", 0.4988, 0.4998, 0.5009], ["Cr", "1a", 0.6392, 0.6405, 0.6405], ["V", "1a", 0.1438, 0.1434, 0.1432], ["V", "1a", 0.3571, 0.3606, 0.3603], ["V", "1a", 0.8562, 0.8569, 0.856], ["P", "1a", 0.0401, 0.4581, 0.752], ["P", "1a", 0.2498, 0.9581, 0.5438], ["P", "1a", 0.4574, 0.7504, 0.04], ["P", "1a", 0.5426, 0.2503, 0.9562], ["P", "1a", 0.7505, 0.0396, 0.457], ["P", "1a", 0.9556, 0.5438, 0.2509], ["O", "1a", 0.0008, 0.383, 0.1821], ["O", "1a", 0.0601, 0.2586, 0.9155], ["O", "1a", 0.0848, 0.9397, 0.7412], ["O", "1a", 0.1132, 0.5079, 0.3151], ["O", "1a", 0.1812, 0.0032, 0.3828], ["O", "1a", 0.2383, 0.4485, 0.5938], ["O", "1a", 0.2583, 0.9133, 0.0629], ["O", "1a", 0.3111, 0.1165, 0.5104], ["O", "1a", 0.3808, 0.1815, 0.9999], ["O", "1a", 0.4093, 0.7602, 0.5559], ["O", "1a", 0.4484, 0.589, 0.2375], ["O", "1a", 0.4912, 0.6905, 0.8819], ["O", "1a", 0.5069, 0.3093, 0.1152], ["O", "1a", 0.5529, 0.4108, 0.759], ["O", "1a", 0.5904, 0.2374, 0.4469], ["O", "1a", 0.6169, 0.8211, 0.997], ["O", "1a", 0.69, 0.8816, 0.4903], ["O", "1a", 0.7411, 0.086, 0.935], ["O", "1a", 0.7577, 0.555, 0.4104], ["O", "1a", 0.8209, 0.995, 0.6171], ["O", "1a", 0.8817, 0.4934, 0.6906], ["O", "1a", 0.915, 0.0605, 0.2591], ["O", "1a", 0.938, 0.7422, 0.0867], ["O", "1a", 0.9954, 0.6176, 0.8237]], "relaxed_in": "r²SCAN+U (U = 2.3 eV on Co, 1 eV on Cr and 1 eV on V)", "starting_structure": "a calculated one from the Materials Project"}, "ground_state": {"method": "r²SCAN+U", "program": "dft", "energy_above_hull_meV_per_atom": 10, "magnetic_order": "ferromagnetic", "kind_of_order_is_decided_in_this_method": false}, "notes_on_the_results": {"notes": ["The valence band comes within 0.02 eV of its top at the zone-boundary point k = (0.5, 0, 0.5) too.", "Holes, whose edge lies at the zone-boundary point k = (0.5, 0.5, 0.5): 4.58 mₑ at 11° from c, 21.6 at 17° from the normal to the bc plane and 150 at 6° from the normal to the ac plane, with a harmonic mean of 11.0. Their band comes within 0.02 eV of that edge at the zone-boundary point k = (0.5, 0, 0.5), where the gap counts as direct. Their density-of-states mass, that of one band with both spins which would hold as many carriers as all their valleys do, is 7.61 mₑ. At the edge's own wavevector, the next band of its spin lies 0.30 eV lower. Among the states within 0.1 eV of the edge, that vertical distance falls to about 0.16 eV. The other spin's edge lies about 1.73 eV lower.", "The gap of these bands, 0.31 eV, is well under HSE06's, 1.50, but HSE06 can overstate the gaps of such compounds, so either may be the nearer.", "The real crystal may be a metal, without these band edges.", "The remaining notes are on the crystal's structure and ground state.", "The crystal's structure is within 0.1 Å of space group R3.", "The crystal's relaxation began in space group R3 with 36 atoms in the primitive cell, and didn't keep that symmetry.", "The magnetic order is undecided, since the lowest states are too close to rank with confidence."], "on_the_method": {"known_error": "We have no test on magnets or on bands as narrow as its electrons' and holes', whose masses depend strongly on the functional and the U, and whose real carriers often hop as small polarons."}}, "run_times": {"this_property": ["r²SCAN+U single point with band energies, 4 runs (36 atoms, 144 k-points, spin-polarised): from 2.9 min (bands at 63 k-points) to 5.3 min (bands at 320 k-points) on 16 vCPUs (AMD EPYC), summing to 18 min.", "BoltzTraP2, band interpolation and Boltzmann transport (36 atoms, 6 bands, 318 irreducible k-points): 3 s on 4 vCPUs (AMD EPYC).", "Together these used 4.9 vCPU-hours."]}}